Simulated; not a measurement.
{"formula": "Mn4GaAl3", "space_group": "Pmmm", "property": "relaxed structure and formation energy", "method": {"name": "r²SCAN", "program": "dft", "known_error": "On magnetic metals in our tests, it missed measured formation enthalpies by 0.08 eV per atom and volumes by 2% on average. Its competing phases and elements may have used one too. Put on one zero, their energies agreed within 0.13 meV per atom in nine of ten, but about one magnetic run in fifty ended in another state."}, "notes": ["A learned potential took the relaxation's first steps, and DFT finished it. No distortion of lower symmetry was looked for, except any that an order of spins or orbitals brings, so the crystal may be unstable against one.", "The hull is built from a list of measured and predicted phases of these elements, in the same method. Most of those were relaxed by a learned potential and then loosely by DFT, which in a few left the potential's cell as it was.", "In our tests the cohesive energies of 22 transition metals missed by 0.4 eV per atom on average, and a compound carries its elements' errors in proportion.", "The states at the Fermi level are averaged over about 0.1 eV.", "A label such as Mn1 counts that element's sites, in the structure's order.", "Our list of phases has no other structure of this formula, so none was compared.", "r²SCAN can give a metal moments that are too large, or that the real one lacks, and can choose the wrong order.", "r²SCAN's large moments on Mn made several metals' volumes over 5% too large in our tests."], "caution": "Some of these results are doubtful; see the notes after them.", "structure": {"cell": {"a": 3.614, "b": 3.927, "c": 7.858}, "sites": [["Mn", "1a", 0, 0, 0], ["Mn", "1c", 0, 0, 0.5], ["Mn", "2r", 0, 0.5, 0.2491], ["Ga", "1f", 0.5, 0.5, 0], ["Al", "1h", 0.5, 0.5, 0.5], ["Al", "2s", 0.5, 0, 0.252]], "relaxed_in": "r²SCAN", "before_relaxation": {"source": "a calculated one from the Alexandria database", "space_group": "Pmmm", "cell": {"a": 3.502, "b": 3.88, "c": 7.771}, "sites": [["Mn", "1a", 0, 0, 0], ["Mn", "1c", 0, 0, 0.5], ["Mn", "2r", 0, 0.5, 0.2495], ["Ga", "1f", 0.5, 0.5, 0], ["Al", "1h", 0.5, 0.5, 0.5], ["Al", "2s", 0.5, 0, 0.252]]}}, "values": {"formation_energy_eV_per_atom": -0.304, "energy_above_hull_meV_per_atom": 0, "cohesive_energy_eV_per_atom": 3.62, "band_gap_eV": 0.0, "states_at_fermi_level_per_eV_per_atom": 0.35, "unenhanced_sommerfeld_coefficient_mJ_per_K2_per_mol_of_atoms": 0.83, "density_g_per_cm3": 5.51, "volume_Å3_per_atom": 13.94, "magnetic_order": "antiferromagnetic", "kind_of_order_is_decided_in_this_method": true, "net_moment_μB_per_formula_unit": 0.0, "dimensions_of_bonding": 3, "is_polar": false, "nearest_neighbours_Å": {"Mn–Al": 2.66, "Mn–Ga": 2.66}, "neighbours": {"Mn1": "4 Ga at 2.67 Å, 4 Al at 2.68 Å and 4 Mn at 2.77 Å [cuboctahedron]", "Mn2": "8 Al (4 at 2.66 and 4 at 2.67 Å) and 4 Mn at 2.78 Å [cuboctahedron]", "Mn3": "2 Ga at 2.66 Å, 6 Al at 2.67 Å and 4 Mn (2 at 2.77 and 2 at 2.78 Å) [cuboctahedron]", "Ga": "8 Mn (4 at 2.66 and 4 at 2.67 Å) and 4 Al at 2.79 Å [cuboctahedron]", "Al1": "8 Mn at 2.67 Å and 4 Al at 2.77 Å [cuboctahedron]", "Al2": "8 Mn (2 at 2.66, 4 at 2.67 and 2 at 2.68 Å), 2 Al at 2.77 Å and 2 Ga at 2.79 Å [cuboctahedron]"}, "shortest_distances_of_other_pairs_Å": {"Ga–Ga": 3.61}, "lowest_mixture_of_other_formulas": [{"formula": "MnAl", "space_group": "P4/mmm", "share_of_atoms": 0.5, "formation_energy_eV_per_atom": -0.324, "structure_is_from": "the Materials Project"}, {"formula": "Mn2GaAl", "space_group": "Pmmm", "share_of_atoms": 0.5, "formation_energy_eV_per_atom": -0.284, "structure_is_by_analogy": true}], "energy_above_that_mixture_meV_per_atom": 0}, "notes_on_the_results": {"notes": ["The formation energy is relative to antiferromagnetic δ-Mn (lower in r²SCAN than its usual form), α-Ga and fcc Al.", "The relaxed crystal is itself among the listed phases, one from Alexandria.", "Against the structure on which the magnetic orders were first compared, the lowest one's relaxation strains the crystal by up to 2.9%."]}, "run_times": {"relaxation_and_ground_state": ["The learned potential PET-OMat, first guess at the structure, which DFT may not use (8 atoms): 9 s on 4 vCPUs (AMD EPYC).", "r²SCAN single point, 12 runs (8 atoms): from 9 s (100 k-points, spin-polarised) to 20 s (432 k-points, spin-polarised, light settings) on 4 vCPUs (AMD EPYC), summing to 2.8 min.", "r²SCAN single point, 20 runs (spin-polarised): from 6 s (16 atoms, 224 k-points, light settings) to 14 s (16 atoms, 400 k-points) on 16 vCPUs (AMD EPYC), summing to 3.2 min.", "r²SCAN relaxation, 6 runs (spin-polarised): from 8 s (16 atoms, 200 k-points, 3 steps) to 19 s (16 atoms, 200 k-points, 8 steps) on 16 vCPUs (AMD EPYC), summing to 85 s.", "r²SCAN single point with band energies (16 atoms, 400 k-points, bands at 166 k-points, spin-polarised): 29 s on 16 vCPUs (AMD EPYC).", "Together these used 94 vCPU-minutes."]}}